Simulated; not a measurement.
{"formula": "Y4In2O", "space_group": "I4/mmm", "property": "plasma frequency and Fermi velocity", "method": {"name": "r²SCAN", "program": "The DFT code and BoltzTraP2 26.3.1", "known_error": "In our tests on 28 metals, its plasma frequencies missed the measured ones by 13% in the median and were mostly too high, most of all in the magnets Fe and FeSn, at 1.7 and 2.6 times the measured."}, "notes": ["BoltzTraP2 interpolated the bands from 712 irreducible k-points. The sums over the Fermi surface are at 300 K, without spin–orbit coupling. The plasma frequency is Drude's, unscreened. All electrons are taken to have one mean free path λ, which isn't calculated. Correlations that make electrons heavier are left out."], "caution": "Some of these results are doubtful; see the notes after them.", "structure": {"cell": {"a": 4.631, "c": 16.449}, "sites": [["Y", "4c", 0, 0.5, 0], ["Y", "4e", 0, 0, 0.1691], ["In", "4e", 0, 0, 0.3619], ["O", "2a", 0, 0, 0]], "relaxed_in": "r²SCAN", "starting_structure": "a calculated one from the Alexandria database"}, "values": {"plasma_frequency_eV": 1.43, "rms_fermi_velocity_1e5_m_per_s": 3.61, "resistivity_times_mean_free_path_1e-16_ohm_m2": 91.5, "lowest_plasma_frequency_eV": 1.39, "highest_plasma_frequency_eV": 1.52, "resistivity_times_mean_free_path_along_best_axis_1e-16_ohm_m2": 87.8, "resistivity_times_mean_free_path_along_worst_axis_1e-16_ohm_m2": 93.5}, "ground_state": {"method": "r²SCAN", "program": "dft", "energy_above_hull_meV_per_atom": 49, "magnetic_order": "none"}, "notes_on_the_results": {"notes": ["The plasma frequency is 1.39 eV in the ab plane and 1.52 along c, with a root mean square of 1.43. On their own k-mesh, these sums have 0.15 states per eV and atom at the Fermi level.", "The resistivity times λ is 93.5 × 10⁻¹⁶ Ω m² in the ab plane and 87.8 along c, with a harmonic mean of 91.5.", "In this method it has few carriers, whose number rests on a slight overlap of the bands, so these figures are only rough.", "The remaining notes are on the crystal's structure and ground state.", "Another structure of this formula, one from Alexandria in space group P2_1/m, lies 9 meV per atom below the crystal.", "The ground state's bands, in r²SCAN, touch or overlap only slightly, and that functional can close a real gap."]}, "run_times": {"this_property": ["r²SCAN single point with band energies, 2 runs (7 atoms, 243 k-points): 13 s (bands at 48 k-points) and 17 s (bands at 108 k-points) on 4 vCPUs (AMD EPYC).", "r²SCAN single point with band energies, 5 runs (7 atoms, 243 k-points): from 9 s (bands at 278 k-points) to 16 s (bands at 712 k-points) on 16 vCPUs (AMD EPYC), summing to 57 s.", "BoltzTraP2, band interpolation and Boltzmann transport, 4 runs (7 atoms, 5 bands): from 3 s (48 irreducible k-points) to 4 s (278 irreducible k-points) on 4 vCPUs (AMD EPYC), summing to 13 s.", "Together these used 18 vCPU-minutes."]}}